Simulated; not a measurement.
{"fragment": "Ta((CH3)3CN)(N(CH3)2)2(NH3)", "formula": "TaC8H24N4", "face": "ε-TaN(10-11)", "about": "Part of a network of reactions for the thermal atomic layer deposition of TaN on itself. The slab was cut from the crystal at rev-vdW-DF2's lattice (a = 5.210, c = 2.913 Å), and is 9.2 Å thick, with its lowest 58% of atoms held and N outermost. In rev-vdW-DF2 it had the lowest surface energy of 12 endings with the film's own formula, of 4 low-index faces that aren't polar, each in its smallest cell. In rev-vdW-DF2's tests of this slab with Cl, CO and an adatom, a finer k-mesh than the energies' moved an energy of adsorption by up to 0.02 eV (0.7%), a wider cell (where the site was the same) by 0.006 eV (0.3%), and more held layers by 0.03 eV (1.1%), where the percentages are of those energies' mean size. Vibrations are taken on a rigid slab, so by the reduced mass the stretch of a bond to one of its N, other than H's, can be a quarter or more too low. The film is taken to be this form of the crystal, though it may grow in another, or be amorphous.", "method": "Plane-wave PAW DFT. rev-vdW-DF2 made the structures and vibrations, from starts that learned potentials proposed, and r²SCAN+rVV10, optB88-vdW and RPBE are single points on those structures. optB88-vdW is close kin to rev-vdW-DF2, so their agreement shows little, and RPBE has no dispersion, so it binds large fragments too weakly. A star marks what is adsorbed. Each fragment is alone in its cell on a clean face, where a film that grows is crowded and rough. Energies are electronic, with no zero-point energy unless they say so. The slab is Ta84N84, with its lowest 98 atoms held, in a cell of 1.96 nm² by 27.5 Å, with a dipole correction. Its k-mesh is 2×2 shifted for structures and 2×2 shifted for energies, which are extrapolated from a Gaussian smearing of 0.2 eV. Each energy had a search for lower electronic states. rev-vdW-DF2's also tested for a magnet, and the other methods have spin only where it found one. Free molecules and solids were relaxed in rev-vdW-DF2 too, in cells and meshes of their own, and each method has one cutoff for them and the slab. Atoms count as bonded within 1.22 times the sum of their covalent radii plus 0.1 Å, and hollows of different stacking aren't told apart. Wavenumbers are with the slab held still, so by the reduced mass the stretch of a bond to one of its atoms is too low, by up to about half where that atom is much the lighter.", "search": "The learned potential PET-MAD relaxed 112 starts, which were made by docking it at random sites. It then tried 96 changes to the lowest. Another learned potential relaxed 144 more starts. DFT relaxed 4 of the proposed structures.", "known_errors": ["Against 9 binding energies of H, O and small molecules on Ru, Rh and Ir, derived from measurements, the mean absolute error was 0.33 eV (29% of the mean size) in rev-vdW-DF2, 0.49 (43%) in r²SCAN+rVV10, 0.33 (29%) in optB88-vdW and 0.29 (25%) in RPBE. In rev-vdW-DF2, all of them were too strong. RPBE's error is mostly that of NH₃ and two alkanes, which it binds too weakly or not at all. In rev-vdW-DF2, 7 differences between them of over 0.2 eV (0.61 on average) were 25% off, and 100% had the right sign. So rev-vdW-DF2 missed our pass mark (0.2 eV and 25%, with differences under 50% off and 85% right in sign). Trends between faces are barely tested. No measured case had a halogen, a precursor or a large ligand, or was on Mo or a compound.", "In all 26 whole reactions that were checked against tabulated enthalpies (of metal halides, carbonyls and RuO₄), all four methods put the way from the gaseous precursor to the film too far uphill, by a mean 1.6 to 1.9 eV a molecule (47% to 57% of the mean size). Their spread doesn't show this error, and how it's shared among the steps is unknown.", "A random 75 early fragments were searched again, about three times as hard and from another seed. In rev-vdW-DF2 that found a state over 0.1 eV lower (3% of a mean formation energy) in 6 of them, by at most 0.8 eV. The larger ones among them had had about 50 to 65 starts on PET-MAD, where later ones have 112."], "first_starts_that_became_something_else_on_PET-MAD": {"Ta((CH3)3CN)(N(CH3)2)2* + NH3*": 15, "Ta((CH3)3CN)(N(CH3)2)(NH3)* + N(CH3)2*": 4, "Ta((CH3)3CNH)(N(CH3)2)2* + NH* + H*": 1, "Ta(N(CH3)2)2(NH3)* + (CH3)3CN*": 1}, "formation_energy_eV": {"reaction": "Ta(solid) + 8 CH4(g) + 4 NH3(g) → Ta((CH3)3CN)(N(CH3)2)2(NH3)* + 10 H2(g)", "rev-vdW-DF2": 1.37, "r²SCAN+rVV10": 1.67, "optB88-vdW": 0.84, "RPBE": 5.96, "range": "5.12 eV, 208% of their mean size (0.83 eV without RPBE)", "signs": "agree"}, "in_rev-vdW-DF2": {"bonded": "Ta to 1 N and 3 Ta; H to 1 Ta; N to 1 Ta (×2)", "bonds_to_the_slab_Å": {"Ta1–N(s)": [2.26], "Ta1–Ta(s)": [2.94, 3.18, 3.38], "H13–Ta(s)": [2.25], "N20–Ta(s)": [2.21], "N29–Ta(s)": [2.22]}, "own_bonds_Å": {"C2–C6": 1.54, "C6–C7": 1.54, "C6–C11": 1.55, "Ta1–N15": 1.8, "C6–N15": 1.44, "Ta1–N20": 2.36, "C16–N20": 1.49, "N20–C21": 1.49, "Ta1–N29": 2.27, "C25–N29": 1.48, "N29–C30": 1.48, "Ta1–N34": 2.32}, "bader_charge_e": 0.01, "bader_charges_e": {"Ta1": 1.93, "C2": 0.03, "C6": 0.42, "C7": 0.03, "C11": -0.05, "N15": -1.16, "C16": 0.28, "N20": -1.18, "C21": 0.31, "C25": 0.29, "N29": -1.18, "C30": 0.3, "N34": -1.04}, "work_function_eV": {"clean": 4.27, "with_it": 3.14}, "d_band_centre_of_the_bonded_atoms_when_clean_eV": 0.86, "largest_move_of_a_slab_atom_Å": 0.19, "wavenumbers_cm-1": "48 51 73 80 94 100 113 128 136 162 171 190 199 215 221 238 241 252 255 264 266 275 279 287 296 309 328 334 341 356 361 391 430 438 486 500 510 524 557 619 630 788 868 881 890 897 957 993 1000 1007 1043 1075 1076 1085 1092 1117 1129 1131 1174 1184 1187 1195 1212 1217 1301 1336 1359 1385 1391 1394 1406 1409 1412 1416 1422 1425 1428 1432 1434 1437 1439 1446 1458 1463 1464 1586 1603 2635 2834 2858 2878 2883 2927 2929 2931 2933 2933 2937 2954 2986 3001 3004 3009 3011 3017 3019 3037 3079 3347 3452 3455", "poses_and_their_eV_above_it_on_the_structures_mesh": [["Ta to 1 N and 3 Ta; H to 1 Ta; N to 1 Ta (×2)", 0.0], ["Ta to 1 N and 4 Ta; H to 1 Ta; N to 1 Ta (×2)", 0.07], ["Ta to 1 N and 3 Ta; N to 1 Ta (×2)", 0.36]], "structure_Å": "Ta1 0.00 0.00 1.57; C2 3.13 1.10 3.73; H3 3.89 1.72 4.23; H4 3.62 0.54 2.93; H5 2.72 0.39 4.46; C6 2.00 1.97 3.16; C7 1.34 2.79 4.29; H8 0.55 3.44 3.89; H9 2.08 3.41 4.81; H10 0.88 2.10 5.02; C11 2.62 2.98 2.15; H12 1.83 3.59 1.68; H13 3.20 2.36 1.41; H14 3.34 3.65 2.66; N15 1.01 1.13 2.54; C16 -3.28 0.32 2.20; H17 -3.39 -0.65 1.68; H18 -3.24 0.15 3.30; H19 -4.20 0.90 2.02; N20 -2.10 1.07 1.72; C21 -1.99 2.26 2.60; H22 -1.84 1.96 3.65; H23 -2.93 2.85 2.55; H24 -1.16 2.90 2.29; C25 2.04 -2.23 2.49; H26 2.79 -1.52 2.12; H27 1.86 -2.01 3.57; H28 2.46 -3.24 2.42; N29 0.79 -2.12 1.71; C30 -0.12 -3.18 2.20; H31 -0.18 -3.19 3.30; H32 0.23 -4.18 1.89; H33 -1.13 -3.06 1.78; N34 -0.93 -0.76 3.55; H35 -1.70 -1.44 3.51; H36 -0.17 -1.17 4.09; H37 -1.26 0.06 4.07; Ta(s) 0.36 0.63 -1.28; Ta(s) -2.24 1.57 -0.42; Ta(s) 1.22 -2.13 -0.47; N(s) 1.70 -0.19 0.09; Ta(s) 3.30 3.50 -0.53"}, "run_times": ["a search for a fragment's poses with the learned potential PET-MAD (205 atoms): 1,933 s on 16 vCPUs (AMD EPYC).", "relaxations with a learned potential, and not DFT (205 atoms): 59 s on one shared H100.", "rev-vdW-DF2 relaxation of a slab, 5 runs (168 to 205 atoms): 202 to 3,319 s each on 16 vCPUs (AMD EPYC, Intel Xeon).", "a run of the DFT code that needed more memory, 3 runs (168 to 205 atoms): 312 to 1,264 s each on 16 vCPUs (AMD EPYC, Intel Xeon).", "rev-vdW-DF2 single point on a slab, with a search for lower electronic states, 3 runs (168 to 205 atoms): 654 to 995 s each on 32 vCPUs (AMD EPYC, Intel Xeon).", "r²SCAN+rVV10 single point on a slab, with a search for lower electronic states, 2 runs (168 to 205 atoms): 733 to 1,000 s each on 16 vCPUs (AMD EPYC, Intel Xeon).", "optB88-vdW single point on a slab, with a search for lower electronic states, 2 runs (168 to 205 atoms): 371 to 496 s each on 16 vCPUs (Intel Xeon).", "RPBE single point on a slab, with a search for lower electronic states, 2 runs (168 to 205 atoms): 208 to 431 s each on 16 vCPUs (Intel Xeon).", "rev-vdW-DF2 single point on a slab, with a search for lower electronic states (168 atoms): 192 s on 16 vCPUs (AMD EPYC).", "rev-vdW-DF2 force constants of an adsorbate by finite differences in the DFT code, 7 runs (205 atoms): 2,874 to 8,585 s each on 16 vCPUs (AMD EPYC, Intel Xeon)."]}